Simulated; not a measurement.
{"formula": "Tl3MgCd2F9", "space_group": "P-3m1", "property": "orbital make-up of the electronic states", "method": {"name": "r²SCAN, with Löwdin's projections of the states", "program": "our DFT code", "known_error": "In our tests on 61 crystals, our DFT code and VASP agreed within 0.05 eV on a centre and 1 point on a share nine times in ten, but another choice of orbitals often changes a share by 10 to 60% of itself, and typically moves a centre by 0.1 eV, or by 0.3 for an early metal's d and 0.7 for a metal's p."}, "notes": ["Our DFT code projects the states on free atoms' orbitals, made orthogonal by Löwdin's method, and our own script averages over energy, so counts and shares are approximate.", "A shell's centre is the mean energy of the middle 80% of its filled states, over all its element's atoms, and its marks are the means around their 10% and 90% points. Its count includes its share of the bonds, so a formally empty shell has one too.", "What a shell has below the lowest energy that is counted, as in the 2s bands of N, O and F, is left out, so its count can be short.", "In our tests against measurement (in arXiv:1505.05245 and arXiv:2007.11150), r²SCAN put the d states of Zn and Cd 1.6 to 3.2 eV too high.", "Energies are from the valence-band top, and states are counted down to −12 eV, or −17 for Tl 6s and Cd 4d. A shell may have gaps between its marks, so its centre is a mean and needn't be a level. Weight in a distant band can pull a mark far out, and the centre too.", "The shares of the highest filled and the lowest empty state are means over any states that are degenerate with them. Those within 0.3 eV can differ, since a flatter band nearby can outweigh that state.", "The rest of the states lies in shells that aren't named, such as most elements' outer s, or in no orbital, as between the atoms. Most metals' empty p shells aren't projected on, so their neighbours' counts and shares take in part of that weight.", "These states are calculated without spin–orbit coupling, which would split Tl 6p.", "The remaining notes are on the crystal's structure and ground state.", "Without spin–orbit coupling, the gap in r²SCAN of a halide of Tl or Pb is typically about 10% too narrow.", "With spin–orbit coupling a gap in r²SCAN is usually too narrow, so it needn't be nearer the real one than the gap without."], "values": {"filled_shells": {"Tl 6s": {"electrons_per_atom": 1.9, "centre_eV": -1.77, "lower_mark_eV": -3.9, "upper_mark_eV": -0.1}, "Tl 6p": {"electrons_per_atom": 0.5, "centre_eV": -2.6, "lower_mark_eV": -4.2, "upper_mark_eV": -1.5}, "Cd 4d": {"electrons_per_atom": 9.9, "centre_eV": -5.34, "lower_mark_eV": -6.1, "upper_mark_eV": -2.5}, "F 2p": {"electrons_per_atom": 5.7, "centre_eV": -2.2, "lower_mark_eV": -4.3, "upper_mark_eV": -1.0}}, "shares_within_0.3_eV_of_the_valence_band_top_percent": {"Tl 6s": 51, "F 2p": 47, "Tl 6p": 1, "Cd 4d": 1, "the rest": 1}, "shares_within_0.3_eV_of_the_conduction_band_bottom_percent": {"Tl 6p": 65, "F 2p": 12, "Tl 6s": 1, "the rest": 22}, "shares_of_the_highest_filled_state_percent": {"F 2p": 51, "Tl 6s": 48, "the rest": 1}, "shares_of_the_lowest_empty_state_percent": {"Tl 6p": 67, "F 2p": 11, "the rest": 21}}, "structure": {"cell": {"a": 6.057, "c": 7.425}, "sites": [["Tl", "1a", 0, 0, 0], ["Tl", "2d", "1/3", "2/3", 0.3269], ["Mg", "1b", 0, 0, 0.5], ["Cd", "2d", "1/3", "2/3", 0.8164], ["F", "3e", 0.5, 0, 0], ["F", "6i", 0.1558, 0.8442, 0.6542]], "relaxed_in": "r²SCAN", "starting_structure": "a calculated one from the Alexandria database"}, "ground_state": {"method": "r²SCAN", "program": "our DFT code", "energy_above_hull_meV_per_atom": 0, "magnetic_order": "none"}, "run_times": {"this_property": ["Our DFT code, r²SCAN single point with density of states (15 atoms, 100 k-points, 968-point k-mesh for the density of states): 19 s on 16 vCPUs (Intel Xeon)."]}}